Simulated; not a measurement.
{"formula": "RbCr3S5", "space_group": "C2/m", "property": "electronic permittivity and Born charges", "method": {"name": "HSE06 perturbation theory, with the ions held, on the structure from r²SCAN, in its magnetic order and averaged over that order's domains", "program": "dft", "known_error": "In our tests of HSE06 on 15 magnetic insulators, beside four in which it gave no value or didn't finish, the electronic permittivity was typically 6% from the measured one, and no crystal's mean error was much over 10%, except in two compounds of Eu, whose values were 20 and 51% too high."}, "notes": ["The indices and the reflectance, at normal incidence, hold well below the gap and above the vibrations, and the polarisability is by Clausius and Mossotti's relation. A single permittivity is a mean over directions, and the single index and the reflectance follow from the mean electronic permittivity. The principal indices are listed lowest first, and the birefringence is their spread.", "Tensors have x along a and y in the plane of a and b, and a Born tensor is that of the atom at its site's listed position, with a row for each direction of the field. An element's sites are numbered in the structure's order.", "The structure's stability wasn't tested in HSE06.", "The remaining notes are on the crystal's structure and ground state.", "r²SCAN can choose the wrong magnetic order, or give one to a crystal that really has none."], "caution": "Some of these results are doubtful; see the notes after them.", "values": {"electronic_permittivity": 7.21, "refractive_index": 2.68, "principal_refractive_indices": [2.489, 2.698, 2.855], "birefringence": 0.367, "reflectance_below_the_gap": 0.209, "electronic_polarisability_Å3_per_formula_unit": 28.4, "electronic_permittivity_tensor": [[6.28, 0, -0.3], [0, 8.15, 0], [-0.3, 0, 7.19]], "born_charges_e": [{"site": "Rb", "mean": 1.46, "tensor": [[1.85, 0, 0.27], [0, 1.05, 0], [0.22, 0, 1.49]]}, {"site": "Cr1", "mean": 2.41, "tensor": [[2.05, 0, -1.84], [0, 2.99, 0], [-0.75, 0, 2.18]]}, {"site": "Cr2", "mean": 2.43, "tensor": [[1.47, 0, -0.87], [0, 2.82, 0], [-1.16, 0, 3.01]]}, {"site": "Cr3", "mean": 2.5, "tensor": [[2.11, 0, 1.07], [0, 2.98, 0], [0.89, 0, 2.41]]}, {"site": "Cr4", "mean": 2.36, "tensor": [[1.6, 0, -0.41], [0, 3.15, 0], [-0.69, 0, 2.34]]}, {"site": "S1", "mean": -2.02, "tensor": [[-2.06, 0, 0.09], [0, -2.92, 0], [-0.14, 0, -1.09]]}, {"site": "S2", "mean": -1.63, "tensor": [[-1.36, 0, 0.09], [0, -1.88, 0], [0.35, 0, -1.65]]}, {"site": "S3", "mean": -1.51, "tensor": [[-1.22, 0, -0.34], [0, -1.83, 0], [-0.23, 0, -1.48]]}, {"site": "S4", "mean": -1.76, "tensor": [[-1.51, 0, 0.63], [0, -2.04, 0], [0.27, 0, -1.72]]}, {"site": "S5", "mean": -1.83, "tensor": [[-1.19, 0, -0.04], [0, -1.39, 0], [0.29, 0, -2.9]]}]}, "structure": {"cell": {"a": 19.538, "b": 3.533, "c": 12.197, "beta": 123.03}, "sites": [["Rb", "4i", 0.246, 0, 0.3332], ["Cr", "2a", 0, 0, 0], ["Cr", "2c", 0, 0, 0.5], ["Cr", "4i", 0.3363, 0, 0.1112], ["Cr", "4i", 0.486, 0, 0.731], ["S", "4i", 0.0755, 0, 0.8936], ["S", "4i", 0.0912, 0, 0.4175], ["S", "4i", 0.2427, 0, 0.8836], ["S", "4i", 0.4207, 0, 0.8476], ["S", "4i", 0.425, 0, 0.3494]], "relaxed_in": "r²SCAN", "starting_structure": "a calculated one from the Materials Project"}, "ground_state": {"method": "r²SCAN", "program": "dft", "energy_above_hull_meV_per_atom": 0, "magnetic_order": "antiferromagnetic", "kind_of_order_is_decided_in_this_method": false}, "notes_on_the_results": {"notes": ["Those differ slightly, which adds to the error of any difference between the runs, and can by itself fail a check.", "The field's k-mesh was a little too coarse. So HSE06's response is corrected by half of the change that PBEsol+U shows from that mesh to a converged one, since HSE06's electronic permittivity changed by about that share in our tests. Uncorrected, the mean electronic permittivity is 7.06.", "Where the gap without exact exchange is narrow or closed, as it is here, HSE06's electronic permittivity can be far off.", "The remaining notes are on the crystal's structure and ground state.", "The magnetic order is undecided, since the lowest states are too close to rank with confidence.", "In its magnetic order, a distortion shifts atoms by up to 0.03 Å, which is averaged out in the structure that is given.", "Without a U, the gap in r²SCAN of a compound with moments on an open d shell can be several times too narrow."]}, "run_times": {"this_property": ["HSE06 single point (36 atoms, 12 k-points, spin-polarised): 94 s on 16 vCPUs (AMD EPYC).", "HSE06 DFPT permittivity and Born charges with their ground state (36 atoms, 12 k-points, spin-polarised): 1.7 h on 32 vCPUs (AMD EPYC).", "PBEsol+U single point, 2 runs (36 atoms, spin-polarised): 14 s (20 k-points) and 32 s (90 k-points) on 16 vCPUs (AMD EPYC).", "PBEsol+U single point with band energies, 2 runs (36 atoms, 90 k-points, spin-polarised): 89 s (bands at 35 k-points) and 1.7 min (bands at 51 k-points) on 16 vCPUs (AMD EPYC).", "PBEsol+U DFPT permittivity and Born charges with their ground state (36 atoms, 12 k-points, spin-polarised): 14 min on 16 vCPUs (AMD EPYC).", "PBEsol+U DFPT permittivity and Born charges with their ground state (36 atoms, 40 k-points, further k-points of its own for the field's response, spin-polarised): 5.4 min on 16 vCPUs (AMD EPYC).", "Together these used 61 vCPU-hours."]}}